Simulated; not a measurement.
{"fragment": "N2", "formula": "N2", "covered_by": "Me-amd*, 5 in the cell, or 3.1 a nm²", "abbreviations": {"Me-amd": "N,N'-dimethylacetamidinate, C4H9N2"}, "face": "Ru(0001)", "about": "Part of a network of reactions for the thermal atomic layer deposition of Ru on itself. The slab was cut from the crystal at rev-vdW-DF2's lattice (a = 2.711, c = 4.276 Å), and is 6.4 Å thick, with its lowest 50% of atoms held. In rev-vdW-DF2's tests of this slab with Cl, CO and an adatom, a finer k-mesh than the energies' moved an energy of adsorption by up to 0.01 eV (0.5%), a wider cell (where the site was the same) by 0.01 eV (0.6%), and more held layers by 0.07 eV (3.3%), where the percentages are of those energies' mean size.", "method": "Plane-wave PAW DFT in our DFT code. rev-vdW-DF2 made the structures and vibrations, from starts that learned potentials proposed, and r²SCAN+rVV10, optB88-vdW and RPBE are single points on those structures. optB88-vdW is close kin to rev-vdW-DF2, so their agreement shows little. RPBE has no dispersion, so it binds large fragments too weakly, to the slab and to each other. A star marks what is adsorbed. Energies are electronic, with no zero-point energy unless they say so. PET-MAD ran with D3 dispersion. The slab is Ru100, with its lowest 50 atoms held, in a cell of 1.59 nm² by 25 Å, with a dipole correction. Its k-mesh is 2×2 shifted for structures and 3×3 shifted for energies, which are extrapolated from a Gaussian smearing of 0.2 eV. Each energy had a search for lower electronic states. rev-vdW-DF2's also tested for a magnet, and the other methods have spin only where it found one. In a bond or a structure the slab's atoms are marked (s) and the layer's (l), and z is from the slab's highest atom under the layer alone. Atoms count as bonded within 1.22 times the sum of their covalent radii plus 0.1 Å, and hollows of different stacking aren't told apart. Wavenumbers are with the slab held still, so by the reduced mass the stretch of a bond to one of its atoms is too low, by up to about half where that atom is much the lighter. The layer is held still too, so the stretch of a heavy atom's bond to one of its light atoms can be several times too low. The layer's copies are spectators, and whatever the equation names is added to them. Every structure has that same count, which stay whole on the slab but are arranged anew, and its energy is taken against the layer alone, as its own search arranged it, which needn't be the lowest way. What is added can squeeze the spectators into the rest of a small cell, which can cost more than on a wide face at this coverage. Only a metal atom that is added, bare or in a complex, may bond to spectators, and not if one of its ligands is their like. Any other bond to one counts as another species, and so as another step. Whether such a layer would form, or last at a process's temperature, isn't tested here.", "the_layer_alone_in_rev-vdW-DF2": {"copies_by_their_bonds": {"N to 1 Ru (×2)": 3, "N to 1 Ru; N to 2 Ru": 2}}, "known_errors": ["Against 9 binding energies of H, O and small molecules on Ru, Rh and Ir, derived from measurements, the mean absolute error was 0.33 eV (29% of the mean size) in rev-vdW-DF2, 0.49 (43%) in r²SCAN+rVV10, 0.33 (29%) in optB88-vdW and 0.29 (25%) in RPBE. In rev-vdW-DF2, all of them were too strong. RPBE's error is mostly that of NH₃ and two alkanes, which it binds too weakly or not at all. In rev-vdW-DF2, 7 differences between them of over 0.2 eV (0.61 on average) were 25% off, and 100% had the right sign. So rev-vdW-DF2 missed our pass mark (0.2 eV and 25%, with differences under 50% off and 85% right in sign). Trends between faces are barely tested. No measured case had a halogen, a precursor or a large ligand, or was on Mo or a compound.", "That check is of clean faces. Among spectators only two values were checked, water's binding among O on Ru and CO's barrier to burning among O on Rh (with 0.44 of a layer, against the measured 0.5), and the mean absolute error was 0.18 eV (20% of the mean size) in rev-vdW-DF2, 0.33 (37%) in r²SCAN+rVV10, 0.18 (21%) in optB88-vdW and 0.27 (30%) in RPBE. These are too few for a pass.", "A lower arrangement may exist. A fragment that is no step's reactant has seldom had such a start.", "Of 161 random states and tops on covered faces, a search twice as long from another seed found one lower by over 0.1 eV for 29 (18%), by 1.12 eV at most, and only a higher one for 25. It found one for 1 of the 2 that had none.", "In 14 random cases with no spin in the narrower cells, VASP's r²SCAN+rVV10 gave the saddles' heights over their two ends within 0.008 eV of this program's on average (1.0% of their mean size), and 0.04 eV at worst."], "search": "The learned potential PET-MAD relaxed 73 starts, and then 32 changes to the lowest. Another learned potential relaxed the lowest again. DFT relaxed 4 of the proposed structures.", "reaction": "N2(g) → N2*", "its_energy_eV": {"covered": {"rev-vdW-DF2": -0.79, "r²SCAN+rVV10": -0.93, "optB88-vdW": -0.77, "RPBE": 0.13, "range": "1.06 eV, 162% of their mean size (0.16 eV without RPBE)", "signs": "differ, but only by RPBE's"}, "clean": {"rev-vdW-DF2": -0.74, "r²SCAN+rVV10": -0.84, "optB88-vdW": -0.73, "RPBE": -0.31}}, "rise_from_the_clean_face_eV": {"rev-vdW-DF2": -0.05, "r²SCAN+rVV10": -0.09, "optB88-vdW": -0.04, "RPBE": 0.44, "range": "0.53 eV, 342% of their mean size (0.05 eV without RPBE)", "signs": "differ, but only by RPBE's"}, "in_rev-vdW-DF2": {"bonded": "N to 1 Ru", "bonded_on_the_clean_face": "N to 1 Ru", "bonds_to_the_slab_Å": {"N2–Ru(s)": [1.91]}, "own_bonds_Å": {"N1–N2": 1.14}, "bader_charge_e": -0.42, "bader_charges_e": {"N1": -0.13, "N2": -0.29}, "work_function_eV": {"the_layer_alone": 2.63, "with_it": 2.67}, "wavenumbers_cm-1": "123 166 384 397 412 1991", "to_the_nearest_spectators_Å": ["N1–H(l) 2.44", "N2–H(l) 2.67", "N1–H(l) 2.69"], "structure_Å": "N1 0.00 0.00 3.08; N2 0.02 0.18 1.96; Ru(s) 0.06 0.41 0.06; H(l) -2.00 1.36 3.33; H(l) -1.38 -2.10 1.92; H(l) 0.38 -2.65 3.27"}, "notes": ["Some of the clean face's values are from a cell of another width."], "run_times": ["a search for a fragment's layers with the learned potential PET-MAD (220 atoms): 5,787 s on 16 vCPUs (AMD EPYC).", "anneals by molecular dynamics, and relaxations with a learned potential, and not DFT (175 atoms): 136 s on one shared H100.", "relaxations with a learned potential, and not DFT, 2 runs (175 to 177 atoms): 2 to 3 s each on one shared H100.", "rev-vdW-DF2 relaxation of a slab in our DFT code, 8 runs (175 to 177 atoms): 212 to 1,069 s each on 16 vCPUs (AMD EPYC).", "rev-vdW-DF2 single point on a slab in our DFT code, with a search for lower electronic states, 3 runs (175 to 177 atoms): 58 to 891 s each on 16 vCPUs (AMD EPYC).", "a search for a fragment's poses with the learned potential PET-MAD (102 atoms): 145 s on 16 vCPUs (Intel Xeon).", "a search for a fragment's poses among spectators with the learned potential PET-MAD (177 atoms): 1,470 s on 16 vCPUs (Intel Xeon).", "r²SCAN+rVV10 single point on a slab in our DFT code, with a search for lower electronic states, 2 runs (175 to 177 atoms): 311 to 324 s each on 16 vCPUs (AMD EPYC).", "optB88-vdW single point on a slab in our DFT code, with a search for lower electronic states, 2 runs (175 to 177 atoms): 117 to 172 s each on 16 vCPUs (AMD EPYC).", "RPBE single point on a slab in our DFT code, with a search for lower electronic states, 2 runs (175 to 177 atoms): 86 to 123 s each on 16 vCPUs (AMD EPYC).", "rev-vdW-DF2 force constants of an adsorbate by finite differences in our DFT code (177 atoms): 2,093 s on 16 vCPUs (Intel Xeon)."]}